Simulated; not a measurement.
{"formula": "Sr2ZrIr4Ge3", "space_group": "P-4m2", "property": "plasma frequency and Fermi velocity", "method": {"name": "r²SCAN", "program": "The DFT code and BoltzTraP2 26.3.1", "known_error": "In our tests on 28 metals, its plasma frequencies missed the measured ones by 13% in the median and were mostly too high, most of all in the magnets Fe and FeSn, at 1.7 and 2.6 times the measured."}, "notes": ["BoltzTraP2 interpolated the bands from 112 irreducible k-points. The sums over the Fermi surface are at 300 K, without spin–orbit coupling. The plasma frequency is Drude's, unscreened. All electrons are taken to have one mean free path λ, which isn't calculated. Correlations that make electrons heavier are left out."], "values": {"plasma_frequency_eV": 3.02, "rms_fermi_velocity_1e5_m_per_s": 3.79, "resistivity_times_mean_free_path_1e-16_ohm_m2": 21.6, "lowest_plasma_frequency_eV": 2.14, "highest_plasma_frequency_eV": 3.37, "resistivity_times_mean_free_path_along_best_axis_1e-16_ohm_m2": 17.2, "resistivity_times_mean_free_path_along_worst_axis_1e-16_ohm_m2": 45.1}, "structure": {"cell": {"a": 4.229, "c": 10.953}, "sites": [["Sr", "2g", 0, 0.5, 0.2647], ["Zr", "1a", 0, 0, 0], ["Ir", "1c", 0.5, 0.5, 0.5], ["Ir", "1d", 0, 0, 0.5], ["Ir", "2g", 0, 0.5, 0.857], ["Ge", "1b", 0.5, 0.5, 0], ["Ge", "2g", 0, 0.5, 0.6206]], "relaxed_in": "r²SCAN", "starting_structure": "a calculated one from the Alexandria database"}, "ground_state": {"method": "r²SCAN", "program": "dft", "energy_above_hull_meV_per_atom": 37, "magnetic_order": "none"}, "notes_on_the_results": {"notes": ["The plasma frequency is 3.37 eV in the ab plane and 2.14 along c, with a root mean square of 3.02. On their own k-mesh, these sums have 0.47 states per eV and atom at the Fermi level.", "The resistivity times λ is 17.2 × 10⁻¹⁶ Ω m² in the ab plane and 45.1 along c, with a harmonic mean of 21.6."]}, "run_times": {"this_property": ["r²SCAN single point with band energies (10 atoms, 256 k-points, bands at 50 k-points): 50 s on 4 vCPUs (Intel Xeon).", "r²SCAN single point with band energies, 2 runs (10 atoms, 256 k-points): 25 s (bands at 112 k-points) and 43 s (bands at 320 k-points) on 16 vCPUs (Intel Xeon).", "BoltzTraP2, band interpolation and Boltzmann transport, 2 runs (10 atoms, 7 bands): 3 s (50 irreducible k-points) and 5 s (112 irreducible k-points) on 4 vCPUs (Intel Xeon).", "Together these used 22 vCPU-minutes."]}}